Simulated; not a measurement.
{"material": "amorphous Ga₀.₅Ta₀.₅O₁.₄₅N₀.₃₆ on GaN", "family": "amorphous insulators on GaN and silicon carbide", "design": {"channel": "GaN", "host": "Ga", "guest": "Ta", "share": 0.5, "nitrogen": 0.2}, "what": "one periodic stack of amorphous Ga₀.₅Ta₀.₅O₁.₄₅N₀.₃₆ and GaN(0001), with two interfaces", "formula": "Ga140Ta20H18N136O65", "method": "Quenched from the melt with the learned potential PET-MAD, and partly relaxed in r²SCAN with the channel's inner planes held. The barriers use this stack's line-up, HSE06 edges for the channel, and dielectric-dependent PBE0 edges for the vibrating glass. The channel is two mirrored halves, whose backs are capped with hydrogen and face each other across a gap.", "check_against_measurements": {"summary": "Barriers for holes were compared with 18 photoemission values from three groups, mostly of simple oxides on GaN. A change of insulator within one group's values was 0.63 eV off, against 1.03 eV for predicting no change, but among the metal oxides alone it was hardly better than predicting no change. Barriers for electrons failed the same check (1.6 eV off, no better than no change), and oxynitrides, the interface's own dipole and the other properties are unchecked.", "properties": {"barrier for holes": {"bar": "missed, with an error in a change of 0.63 eV, where 0.5 was allowed and predicting no change gives 1.03", "least_change_taken_as_resolved": "0.65 eV"}}, "failed": {"barrier for electrons": "an error in a change of 1.63 eV, against a bar of 0.50 and 1.60 for predicting no change"}}, "known_limit": "Against 12 measured cases on GaN and SiC, ten of this method's conduction edges were within about 0.8 eV, as often high as low. MgO's was about 3 eV too low, and that of an oxide of Al and Ti 1.5 eV too high. So a change in the barrier for electrons between insulators was no better than predicting none.", "caveats": ["By our own rule, a cell is partly crystallised if its cations' strongest Bragg peak is over half a perfect crystal's. Glassy ones have 0.15 to 0.4 of it, and some lie between.", "The hybrid's gaps of these glasses can miss those of real films by about 2 eV either way. Silica's is 9.9 eV against a measured 8.9 (Afanas'ev and Stesmans, 2000), and MgO's barriers on GaN are 2.3 eV for holes and 0.1 for electrons, against a measured 1.2 and 2.8 (Supardan and colleagues, 2019)."], "against_photoemission": "This very pair wasn't compared. In the check's Ga₂O₃ on GaN, the insulator's conduction edge over the channel's valence edge is 0.38 eV below one group's measured value, and the barrier for holes is within 0.1 eV of one group's measured value. In the check's Ta₂O₅ on GaN, the insulator's conduction edge over the channel's valence edge is 0.78 eV above one group's measured value, and the barrier for holes is 0.44 eV above one group's measured value. Nitrogen moves the valence edge, and this design may miss by another amount.", "quench_ps": 13.8, "partly_crystallised": false, "strongest_bragg_peak_of_the_cations": 0.235, "barriers_ev": {"electrons": 1.76, "holes": -0.232}, "r2scan_gap_at_one_k_point_ev": 1.29, "largest_force_left_ev_angstrom": 0.123, "structure_from_learned_potential": {"lattice_angstrom": [[9.567, 5.524, 0.0], [-9.567, 5.524, 0.0], [0.0, 0.0, 46.428]], "sites_fractional": [["Ga", 0.0038, 0.5055, 0.6052], ["Ga", 0.1642, 0.8354, 0.6063], ["Ga", 0.001, 0.0025, 0.6029], ["Ga", 0.1699, 0.3409, 0.6055], ["Ga", 0.33, 0.6673, 0.5988], ["Ga", 0.3322, 0.1718, 0.6061], ["Ga", 0.4996, 0.5015, 0.6033], ["Ga", 0.6663, 0.834, 0.6025], ["Ga", 0.4961, 0.9966, 0.6029], ["Ga", 0.666, 0.3363, 0.6056], ["Ga", 0.8338, 0.6676, 0.6044], ["Ga", 0.8337, 0.1675, 0.6037], ["N", 0.1637, 0.6716, 0.5892], ["N", 0.3315, 0.003, 0.5917], ["N", 0.1661, 0.1724, 0.5906], ["N", 0.3343, 0.5009, 0.589], ["N", 0.5011, 0.8346, 0.5888], ["N", 0.5003, 0.3339, 0.5909], ["N", 0.6669, 0.6671, 0.5908], ["N", 0.8332, 0.0016, 0.5901], ["N", 0.6654, 0.1677, 0.5914], ["N", 0.8335, 0.4989, 0.5912], ["N", 0.9983, 0.8348, 0.5901], ["N", 0.0006, 0.3361, 0.5919], ["Ga", 0.1649, 0.6676, 0.5477], ["Ga", 0.3322, 0.0002, 0.549], ["Ga", 0.167, 0.1679, 0.5486], ["Ga", 0.3333, 0.4989, 0.5475], ["Ga", 0.5008, 0.8342, 0.5472], ["Ga", 0.5, 0.3326, 0.5487], ["Ga", 0.667, 0.6664, 0.5483], ["Ga", 0.8338, 0.0004, 0.548], ["Ga", 0.6666, 0.1673, 0.5487], ["Ga", 0.8333, 0.4994, 0.5489], ["Ga", 1.0, 0.8332, 0.5484], ["Ga", 0.0008, 0.3342, 0.5489], ["N", 0.0, 0.5, 0.5346], ["N", 0.1667, 0.8333, 0.5346], ["N", 0.0, 0.0, 0.5346], ["N", 0.1667, 0.3333, 0.5346], ["N", 0.3333, 0.6667, 0.5346], ["N", 0.3333, 0.1667, 0.5346], ["N", 0.5, 0.5, 0.5346], ["N", 0.6667, 0.8333, 0.5346], ["N", 0.5, 0.0, 0.5346], ["N", 0.6667, 0.3333, 0.5346], ["N", 0.8333, 0.6667, 0.5346], ["N", 0.8333, 0.1667, 0.5346], ["Ga", 0.0, 0.5, 0.4924], ["Ga", 0.1667, 0.8333, 0.4924], ["Ga", 0.0, 0.0, 0.4924], ["Ga", 0.1667, 0.3333, 0.4924], ["Ga", 0.3333, 0.6667, 0.4924], ["Ga", 0.3333, 0.1667, 0.4924], ["Ga", 0.5, 0.5, 0.4924], ["Ga", 0.6667, 0.8333, 0.4924], ["Ga", 0.5, 0.0, 0.4924], ["Ga", 0.6667, 0.3333, 0.4924], ["Ga", 0.8333, 0.6667, 0.4924], ["Ga", 0.8333, 0.1667, 0.4924], ["N", 0.1667, 0.6667, 0.4787], ["N", 0.3333, 1.0, 0.4787], ["N", 0.1667, 0.1667, 0.4787], ["N", 0.3333, 0.5, 0.4787], ["N", 0.5, 0.8333, 0.4787], ["N", 0.5, 0.3333, 0.4787], ["N", 0.6667, 0.6667, 0.4787], ["N", 0.8333, 1.0, 0.4787], ["N", 0.6667, 0.1667, 0.4787], ["N", 0.8333, 0.5, 0.4787], ["N", 0.0, 0.8333, 0.4787], ["N", 1.0, 0.3333, 0.4787], ["Ga", 0.1667, 0.6667, 0.4365], ["Ga", 0.3333, 1.0, 0.4365], ["Ga", 0.1667, 0.1667, 0.4365], ["Ga", 0.3333, 0.5, 0.4365], ["Ga", 0.5, 0.8333, 0.4365], ["Ga", 0.5, 0.3333, 0.4365], ["Ga", 0.6667, 0.6667, 0.4365], ["Ga", 0.8333, 1.0, 0.4365], ["Ga", 0.6667, 0.1667, 0.4365], ["Ga", 0.8333, 0.5, 0.4365], ["Ga", 0.0, 0.8333, 0.4365], ["Ga", 1.0, 0.3333, 0.4365], ["N", 0.0, 0.5, 0.4227], ["N", 0.1667, 0.8333, 0.4227], ["N", 0.0, 0.0, 0.4227], ["N", 0.1667, 0.3333, 0.4227], ["N", 0.3333, 0.6667, 0.4227], ["N", 0.3333, 0.1667, 0.4227], ["N", 0.5, 0.5, 0.4227], ["N", 0.6667, 0.8333, 0.4227], ["N", 0.5, 0.0, 0.4227], ["N", 0.6667, 0.3333, 0.4227], ["N", 0.8333, 0.6667, 0.4227], ["N", 0.8333, 0.1667, 0.4227], ["Ga", 0.0, 0.5, 0.3806], ["Ga", 0.1667, 0.8333, 0.3806], ["Ga", 0.0, 0.0, 0.3806], ["Ga", 0.1667, 0.3333, 0.3806], ["Ga", 0.3333, 0.6667, 0.3806], ["Ga", 0.3333, 0.1667, 0.3806], ["Ga", 0.5, 0.5, 0.3806], ["Ga", 0.6667, 0.8333, 0.3806], ["Ga", 0.5, 0.0, 0.3806], ["Ga", 0.6667, 0.3333, 0.3806], ["Ga", 0.8333, 0.6667, 0.3806], ["Ga", 0.8333, 0.1667, 0.3806], ["N", 0.1667, 0.6667, 0.3668], ["N", 0.3333, 1.0, 0.3668], ["N", 0.1667, 0.1667, 0.3668], ["N", 0.3333, 0.5, 0.3668], ["N", 0.5, 0.8333, 0.3668], ["N", 0.5, 0.3333, 0.3668], ["N", 0.6667, 0.6667, 0.3668], ["N", 0.8333, 1.0, 0.3668], ["N", 0.6667, 0.1667, 0.3668], ["N", 0.8333, 0.5, 0.3668], ["N", 0.0, 0.8333, 0.3668], ["N", 1.0, 0.3333, 0.3668], ["H", 0.3333, 1.0, 0.3448], ["H", 0.1667, 0.1667, 0.3448], ["H", 0.3333, 0.5, 0.3448], ["H", 0.5, 0.8333, 0.3448], ["H", 0.6667, 0.6667, 0.3448], ["H", 0.6667, 0.1667, 0.3448], ["H", 0.8333, 0.5, 0.3448], ["H", 0.0, 0.8333, 0.3448], ["H", 1.0, 0.3333, 0.3448], ["Ga", 0.9947, 0.4939, 0.9994], ["Ga", 0.167, 0.8297, 0.0002], ["Ga", 0.9935, 0.991, 0.0006], ["Ga", 0.1635, 0.3297, 0.0024], ["Ga", 0.3307, 0.6606, 0.9968], ["Ga", 0.3296, 0.1622, 0.998], ["Ga", 0.5021, 0.4995, 0.9995], ["Ga", 0.6653, 0.8336, 0.0029], ["Ga", 0.4963, 0.995, 0.0071], ["Ga", 0.6663, 0.3274, 0.9996], ["Ga", 0.8303, 0.6566, 0.9992], ["Ga", 0.8318, 0.1608, 0.0018], ["N", 0.1656, 0.6607, 0.0122], ["N", 0.3316, 1.0, 0.0143], ["N", 0.1628, 0.1598, 0.0134], ["N", 0.3338, 0.498, 0.0132], ["N", 0.4915, 0.8257, 0.0147], ["N", 0.4978, 0.3295, 0.0121], ["N", 0.6683, 0.6656, 0.0138], ["N", 0.8323, 0.9966, 0.0154], ["N", 0.6643, 0.1596, 0.0153], ["N", 0.8307, 0.4931, 0.0147], ["N", 0.998, 0.8253, 0.013], ["N", 0.9966, 0.3297, 0.0144], ["Ga", 0.167, 0.6654, 0.0551], ["Ga", 0.3318, 0.0006, 0.0567], ["Ga", 0.1663, 0.1655, 0.0558], ["Ga", 0.3342, 0.5007, 0.0556], ["Ga", 0.4982, 0.8307, 0.0569], ["Ga", 0.4997, 0.3328, 0.0551], ["Ga", 0.6675, 0.6659, 0.0559], ["Ga", 0.8338, 1.0, 0.0569], ["Ga", 0.6677, 0.1674, 0.0572], ["Ga", 0.8335, 0.4995, 0.056], ["Ga", 0.9993, 0.8316, 0.0556], ["Ga", 0.9996, 0.3336, 0.0563], ["N", 0.0, 0.5, 0.0697], ["N", 0.1667, 0.8333, 0.0697], ["N", 0.0, 0.0, 0.0697], ["N", 0.1667, 0.3333, 0.0697], ["N", 0.3333, 0.6667, 0.0697], ["N", 0.3333, 0.1667, 0.0697], ["N", 0.5, 0.5, 0.0697], ["N", 0.6667, 0.8333, 0.0697], ["N", 0.5, 0.0, 0.0697], ["N", 0.6667, 0.3333, 0.0697], ["N", 0.8333, 0.6667, 0.0697], ["N", 0.8333, 0.1667, 0.0697], ["Ga", 0.0, 0.5, 0.1119], ["Ga", 0.1667, 0.8333, 0.1119], ["Ga", 0.0, 0.0, 0.1119], ["Ga", 0.1667, 0.3333, 0.1119], ["Ga", 0.3333, 0.6667, 0.1119], ["Ga", 0.3333, 0.1667, 0.1119], ["Ga", 0.5, 0.5, 0.1119], ["Ga", 0.6667, 0.8333, 0.1119], ["Ga", 0.5, 0.0, 0.1119], ["Ga", 0.6667, 0.3333, 0.1119], ["Ga", 0.8333, 0.6667, 0.1119], ["Ga", 0.8333, 0.1667, 0.1119], ["N", 0.1667, 0.6667, 0.1257], ["N", 0.3333, 1.0, 0.1257], ["N", 0.1667, 0.1667, 0.1257], ["N", 0.3333, 0.5, 0.1257], ["N", 0.5, 0.8333, 0.1257], ["N", 0.5, 0.3333, 0.1257], ["N", 0.6667, 0.6667, 0.1257], ["N", 0.8333, 1.0, 0.1257], ["N", 0.6667, 0.1667, 0.1257], ["N", 0.8333, 0.5, 0.1257], ["N", 0.0, 0.8333, 0.1257], ["N", 1.0, 0.3333, 0.1257], ["Ga", 0.1667, 0.6667, 0.1678], ["Ga", 0.3333, 1.0, 0.1678], ["Ga", 0.1667, 0.1667, 0.1678], ["Ga", 0.3333, 0.5, 0.1678], ["Ga", 0.5, 0.8333, 0.1678], ["Ga", 0.5, 0.3333, 0.1678], ["Ga", 0.6667, 0.6667, 0.1678], ["Ga", 0.8333, 1.0, 0.1678], ["Ga", 0.6667, 0.1667, 0.1678], ["Ga", 0.8333, 0.5, 0.1678], ["Ga", 0.0, 0.8333, 0.1678], ["Ga", 1.0, 0.3333, 0.1678], ["N", 0.0, 0.5, 0.1816], ["N", 0.1667, 0.8333, 0.1816], ["N", 0.0, 0.0, 0.1816], ["N", 0.1667, 0.3333, 0.1816], ["N", 0.3333, 0.6667, 0.1816], ["N", 0.3333, 0.1667, 0.1816], ["N", 0.5, 0.5, 0.1816], ["N", 0.6667, 0.8333, 0.1816], ["N", 0.5, 0.0, 0.1816], ["N", 0.6667, 0.3333, 0.1816], ["N", 0.8333, 0.6667, 0.1816], ["N", 0.8333, 0.1667, 0.1816], ["Ga", 0.0, 0.5, 0.2238], ["Ga", 0.1667, 0.8333, 0.2238], ["Ga", 0.0, 0.0, 0.2238], ["Ga", 0.1667, 0.3333, 0.2238], ["Ga", 0.3333, 0.6667, 0.2238], ["Ga", 0.3333, 0.1667, 0.2238], ["Ga", 0.5, 0.5, 0.2238], ["Ga", 0.6667, 0.8333, 0.2238], ["Ga", 0.5, 0.0, 0.2238], ["Ga", 0.6667, 0.3333, 0.2238], ["Ga", 0.8333, 0.6667, 0.2238], ["Ga", 0.8333, 0.1667, 0.2238], ["N", 0.1667, 0.6667, 0.2375], ["N", 0.3333, 1.0, 0.2375], ["N", 0.1667, 0.1667, 0.2375], ["N", 0.3333, 0.5, 0.2375], ["N", 0.5, 0.8333, 0.2375], ["N", 0.5, 0.3333, 0.2375], ["N", 0.6667, 0.6667, 0.2375], ["N", 0.8333, 1.0, 0.2375], ["N", 0.6667, 0.1667, 0.2375], ["N", 0.8333, 0.5, 0.2375], ["N", 0.0, 0.8333, 0.2375], ["N", 1.0, 0.3333, 0.2375], ["H", 0.3333, 1.0, 0.2595], ["H", 0.1667, 0.1667, 0.2595], ["H", 0.3333, 0.5, 0.2595], ["H", 0.5, 0.8333, 0.2595], ["H", 0.6667, 0.6667, 0.2595], ["H", 0.6667, 0.1667, 0.2595], ["H", 0.8333, 0.5, 0.2595], ["H", 0.0, 0.8333, 0.2595], ["H", 1.0, 0.3333, 0.2595], ["Ga", 0.0119, 0.3396, 0.9405], ["Ta", 0.851, 0.4217, 0.8351], ["N", 0.4652, 0.2784, 0.7809], ["N", 0.3013, 0.1839, 0.6461], ["Ga", 0.0805, 0.7101, 0.8802], ["Ta", 0.6003, 0.1143, 0.7349], ["O", 0.3023, 0.1454, 0.9581], ["N", 0.6183, 0.1723, 0.6943], ["O", 0.852, 0.3051, 0.9168], ["Ta", 0.6481, 0.3622, 0.6907], ["N", 0.7101, 0.2677, 0.8598], ["Ta", 0.2919, 0.9452, 0.9277], ["O", 0.0619, 0.4746, 0.7358], ["N", 0.6888, 0.2931, 0.9614], ["N", 0.6468, 0.3805, 0.9105], ["O", 0.9721, 0.983, 0.8168], ["O", 0.6431, 0.7921, 0.7398], ["O", 0.7439, 0.7886, 0.9205], ["Ta", 0.1662, 0.3171, 0.8835], ["O", 0.7037, 0.0267, 0.9029], ["Ga", 0.9787, 0.0534, 0.8511], ["O", 0.9063, 0.3427, 0.8074], ["O", 0.1167, 0.8597, 0.8584], ["O", 0.8807, 0.9351, 0.8806], ["O", 0.6859, 0.983, 0.8469], ["N", 0.3602, 0.5786, 0.7524], ["O", 0.3582, 0.66, 0.9566], ["O", 0.8256, 0.967, 0.6965], ["O", 0.994, 0.0078, 0.6432], ["Ga", 0.2832, 0.6447, 0.9192], ["O", 0.4861, 0.4825, 0.6431], ["O", 0.143, 0.4494, 0.9106], ["O", 0.0419, 0.5395, 0.6447], ["N", 0.9876, 0.9739, 0.7468], ["Ga", 0.4596, 0.7426, 0.7276], ["O", 0.2477, 0.2701, 0.7438], ["N", 0.2395, 0.7782, 0.9064], ["O", 0.3634, 0.1428, 0.8306], ["O", 0.4677, 0.513, 0.8129], ["Ta", 0.6916, 0.1568, 0.9386], ["O", 0.1897, 0.243, 0.8071], ["O", 0.5129, 0.3963, 0.8573], ["Ga", 0.51, 0.6131, 0.7768], ["O", 0.6816, 0.224, 0.7746], ["O", 0.8308, 0.1461, 0.9617], ["Ta", 0.5523, 0.2773, 0.8791], ["O", 0.9861, 0.4764, 0.9593], ["O", 0.8463, 0.0492, 0.7803], ["O", 0.4524, 0.9766, 0.8007], ["O", 0.5732, 0.7837, 0.7954], ["Ta", 0.1458, 0.9477, 0.7349], ["Ga", 0.4103, 0.2655, 0.737], ["Ga", 0.8573, 0.2253, 0.7734], ["O", 0.3993, 0.7553, 0.8434], ["O", 0.1102, 0.9441, 0.9167], ["Ga", 0.1584, 0.0091, 0.6609], ["O", 0.5203, 0.5339, 0.9598], ["O", 0.8128, 0.6028, 0.961], ["O", 0.837, 0.6447, 0.6435], ["O", 0.1715, 0.0399, 0.6992], ["Ta", 0.559, 0.6951, 0.9398], ["N", 0.7395, 0.4929, 0.8168], ["O", 0.1191, 0.7693, 0.7467], ["Ga", 0.2286, 0.2392, 0.9409], ["O", 0.0038, 0.7687, 0.7021], ["N", 0.1348, 0.8389, 0.6465], ["Ta", 0.82, 0.4805, 0.9337], ["O", 0.6578, 0.3116, 0.646], ["O", 0.6668, 0.8447, 0.6431], ["O", 0.3595, 0.0735, 0.739], ["O", 0.3088, 0.3315, 0.9079], ["O", 0.6164, 0.3205, 0.7339], ["N", 0.8363, 0.503, 0.697], ["Ta", 0.8087, 0.9647, 0.7369], ["Ga", 0.6841, 0.8543, 0.8843], ["O", 0.1512, 0.3255, 0.9625], ["Ta", 0.6737, 0.4162, 0.7757], ["Ga", 0.6575, 0.1462, 0.6574], ["Ta", 0.3479, 0.3517, 0.6665], ["O", 0.2153, 0.8581, 0.9623], ["O", 0.9662, 0.2126, 0.8645], ["Ga", 0.3696, 0.0824, 0.7911], ["O", 0.4878, 0.0219, 0.9389], ["N", 0.4047, 0.6972, 0.6889], ["Ga", 0.4299, 0.6283, 0.8637], ["O", 0.1249, 0.6283, 0.6923], ["O", 0.6325, 0.8466, 0.9646], ["Ta", 0.2221, 0.5611, 0.6704], ["O", 0.1607, 0.1484, 0.8664], ["O", 0.9364, 0.6133, 0.9072], ["N", 0.4661, 0.69, 0.9029], ["O", 0.0486, 0.2765, 0.7663], ["Ta", 0.5337, 0.8874, 0.8198], ["O", 0.2016, 0.3947, 0.645], ["O", 0.3341, 0.6831, 0.638], ["Ta", 0.9875, 0.5931, 0.728], ["Ga", 0.2465, 0.0382, 0.86], ["Ta", 0.1979, 0.411, 0.7398], ["Ga", 0.4964, 0.8147, 0.6584], ["Ta", 0.0519, 0.0967, 0.7838], ["O", 0.2234, 0.416, 0.6969], ["Ga", 0.8348, 0.9915, 0.6588], ["O", 0.3825, 0.0981, 0.8913], ["O", 0.9522, 0.9545, 0.962], ["O", 0.6226, 0.6959, 0.8571], ["Ta", 0.9907, 0.6738, 0.6663], ["O", 0.0049, 0.558, 0.8545], ["O", 0.8162, 0.1438, 0.6446], ["Ga", 0.6269, 0.5563, 0.8352], ["O", 0.8595, 0.5158, 0.7583], ["O", 0.1852, 0.0168, 0.7784], ["N", 0.465, 0.3601, 0.6984], ["O", 0.0406, 0.1562, 0.9197], ["Ga", 0.7752, 0.1476, 0.8716], ["O", 0.2746, 0.4581, 0.8588], ["O", 0.6307, 0.5526, 0.7657], ["N", 0.7761, 0.1252, 0.7353], ["Ga", 0.3741, 0.3138, 0.8126], ["O", 0.5099, 0.9807, 0.6433], ["O", 0.4863, 0.9204, 0.7346], ["Ta", 0.9509, 0.9541, 0.9222]]}, "structure_after_r2scan": {"lattice_angstrom": [[9.567, 5.524, 0.0], [-9.567, 5.524, 0.0], [0.0, 0.0, 46.428]], "sites_fractional": [["Ga", 0.0059, 0.5068, 0.6055], ["Ga", 0.1664, 0.8369, 0.6066], ["Ga", 0.0035, 0.0034, 0.6032], ["Ga", 0.1721, 0.3419, 0.6058], ["Ga", 0.3323, 0.6685, 0.5993], ["Ga", 0.3343, 0.1733, 0.6061], ["Ga", 0.5016, 0.5022, 0.6036], ["Ga", 0.6683, 0.8348, 0.6028], ["Ga", 0.4988, 0.9982, 0.6034], ["Ga", 0.6689, 0.3376, 0.6059], ["Ga", 0.8367, 0.669, 0.6048], ["Ga", 0.8359, 0.1681, 0.6039], ["N", 0.1663, 0.6728, 0.5894], ["N", 0.3342, 0.0045, 0.5917], ["N", 0.1679, 0.1736, 0.5906], ["N", 0.3364, 0.5022, 0.5892], ["N", 0.5033, 0.836, 0.5889], ["N", 0.5031, 0.3355, 0.591], ["N", 0.6692, 0.668, 0.5909], ["N", 0.8353, 0.0022, 0.5901], ["N", 0.6679, 0.169, 0.5914], ["N", 0.8358, 0.5003, 0.5912], ["N", 0.0006, 0.836, 0.5901], ["N", 0.0027, 0.3373, 0.592], ["Ga", 0.1653, 0.6679, 0.5481], ["Ga", 0.3325, 0.0004, 0.5493], ["Ga", 0.1672, 0.1681, 0.5488], ["Ga", 0.3335, 0.4991, 0.5478], ["Ga", 0.501, 0.8344, 0.5475], ["Ga", 0.5003, 0.3328, 0.5489], ["Ga", 0.6673, 0.6665, 0.5486], ["Ga", 0.8341, 0.0005, 0.5482], ["Ga", 0.6668, 0.1675, 0.5489], ["Ga", 0.8337, 0.4997, 0.5491], ["Ga", 0.0002, 0.8334, 0.5486], ["Ga", 0.0011, 0.3345, 0.5492], ["N", 0.0, 0.5, 0.5346], ["N", 0.1667, 0.8333, 0.5346], ["N", 0.0, 0.0, 0.5346], ["N", 0.1667, 0.3333, 0.5346], ["N", 0.3333, 0.6667, 0.5346], ["N", 0.3333, 0.1667, 0.5346], ["N", 0.5, 0.5, 0.5346], ["N", 0.6667, 0.8333, 0.5346], ["N", 0.5, 0.0, 0.5346], ["N", 0.6667, 0.3333, 0.5346], ["N", 0.8333, 0.6667, 0.5346], ["N", 0.8333, 0.1667, 0.5346], ["Ga", 0.0, 0.5, 0.4924], ["Ga", 0.1667, 0.8333, 0.4924], ["Ga", 0.0, 0.0, 0.4924], ["Ga", 0.1667, 0.3333, 0.4924], ["Ga", 0.3333, 0.6667, 0.4924], ["Ga", 0.3333, 0.1667, 0.4924], ["Ga", 0.5, 0.5, 0.4924], ["Ga", 0.6667, 0.8333, 0.4924], ["Ga", 0.5, 0.0, 0.4924], ["Ga", 0.6667, 0.3333, 0.4924], ["Ga", 0.8333, 0.6667, 0.4924], ["Ga", 0.8333, 0.1667, 0.4924], ["N", 0.1667, 0.6667, 0.4787], ["N", 0.3333, 1.0, 0.4787], ["N", 0.1667, 0.1667, 0.4787], ["N", 0.3333, 0.5, 0.4787], ["N", 0.5, 0.8333, 0.4787], ["N", 0.5, 0.3333, 0.4787], ["N", 0.6667, 0.6667, 0.4787], ["N", 0.8333, 1.0, 0.4787], ["N", 0.6667, 0.1667, 0.4787], ["N", 0.8333, 0.5, 0.4787], ["N", 0.0, 0.8333, 0.4787], ["N", 1.0, 0.3333, 0.4787], ["Ga", 0.1667, 0.6667, 0.4365], ["Ga", 0.3333, 1.0, 0.4365], ["Ga", 0.1667, 0.1667, 0.4365], ["Ga", 0.3333, 0.5, 0.4365], ["Ga", 0.5, 0.8333, 0.4365], ["Ga", 0.5, 0.3333, 0.4365], ["Ga", 0.6667, 0.6667, 0.4365], ["Ga", 0.8333, 1.0, 0.4365], ["Ga", 0.6667, 0.1667, 0.4365], ["Ga", 0.8333, 0.5, 0.4365], ["Ga", 0.0, 0.8333, 0.4365], ["Ga", 1.0, 0.3333, 0.4365], ["N", 0.0, 0.5, 0.4227], ["N", 0.1667, 0.8333, 0.4227], ["N", 0.0, 0.0, 0.4227], ["N", 0.1667, 0.3333, 0.4227], ["N", 0.3333, 0.6667, 0.4227], ["N", 0.3333, 0.1667, 0.4227], ["N", 0.5, 0.5, 0.4227], ["N", 0.6667, 0.8333, 0.4227], ["N", 0.5, 0.0, 0.4227], ["N", 0.6667, 0.3333, 0.4227], ["N", 0.8333, 0.6667, 0.4227], ["N", 0.8333, 0.1667, 0.4227], ["Ga", 0.0, 0.5, 0.3806], ["Ga", 0.1667, 0.8333, 0.3806], ["Ga", 0.0, 0.0, 0.3806], ["Ga", 0.1667, 0.3333, 0.3806], ["Ga", 0.3333, 0.6667, 0.3806], ["Ga", 0.3333, 0.1667, 0.3806], ["Ga", 0.5, 0.5, 0.3806], ["Ga", 0.6667, 0.8333, 0.3806], ["Ga", 0.5, 0.0, 0.3806], ["Ga", 0.6667, 0.3333, 0.3806], ["Ga", 0.8333, 0.6667, 0.3806], ["Ga", 0.8333, 0.1667, 0.3806], ["N", 0.1667, 0.6667, 0.3668], ["N", 0.3333, 1.0, 0.3668], ["N", 0.1667, 0.1667, 0.3668], ["N", 0.3333, 0.5, 0.3668], ["N", 0.5, 0.8333, 0.3668], ["N", 0.5, 0.3333, 0.3668], ["N", 0.6667, 0.6667, 0.3668], ["N", 0.8333, 1.0, 0.3668], ["N", 0.6667, 0.1667, 0.3668], ["N", 0.8333, 0.5, 0.3668], ["N", 0.0, 0.8333, 0.3668], ["N", 1.0, 0.3333, 0.3668], ["H", 0.3333, 1.0, 0.3448], ["H", 0.1667, 0.1667, 0.3448], ["H", 0.3333, 0.5, 0.3448], ["H", 0.5, 0.8333, 0.3448], ["H", 0.6667, 0.6667, 0.3448], ["H", 0.6667, 0.1667, 0.3448], ["H", 0.8333, 0.5, 0.3448], ["H", 0.0, 0.8333, 0.3448], ["H", 1.0, 0.3333, 0.3448], ["Ga", 0.9952, 0.4958, 0.9989], ["Ga", 0.1673, 0.8315, 0.9998], ["Ga", 0.9937, 0.9927, 0.0003], ["Ga", 0.1641, 0.3311, 0.0022], ["Ga", 0.3312, 0.6622, 0.9966], ["Ga", 0.3296, 0.1636, 0.998], ["Ga", 0.5024, 0.5015, 0.9991], ["Ga", 0.6658, 0.8356, 0.0022], ["Ga", 0.4973, 0.9967, 0.0053], ["Ga", 0.6671, 0.3302, 0.0012], ["Ga", 0.8309, 0.6579, 0.9985], ["Ga", 0.8321, 0.1635, 0.9996], ["N", 0.166, 0.6623, 0.0121], ["N", 0.3328, 0.0013, 0.014], ["N", 0.1627, 0.161, 0.0135], ["N", 0.3344, 0.4996, 0.0132], ["N", 0.4919, 0.8274, 0.0145], ["N", 0.4974, 0.3317, 0.0125], ["N", 0.6693, 0.6677, 0.0134], ["N", 0.8325, 0.9997, 0.0148], ["N", 0.6654, 0.1598, 0.0153], ["N", 0.8331, 0.4968, 0.015], ["N", 0.9983, 0.8269, 0.0129], ["N", 0.9969, 0.3315, 0.014], ["Ga", 0.1668, 0.6654, 0.0548], ["Ga", 0.3324, 0.0007, 0.0563], ["Ga", 0.1661, 0.1656, 0.0557], ["Ga", 0.3342, 0.5009, 0.0554], ["Ga", 0.4982, 0.8313, 0.0565], ["Ga", 0.4993, 0.3332, 0.0551], ["Ga", 0.6677, 0.6663, 0.0556], ["Ga", 0.8337, 0.0008, 0.0562], ["Ga", 0.6677, 0.1665, 0.0568], ["Ga", 0.8341, 0.5003, 0.0561], ["Ga", 0.9992, 0.8317, 0.0553], ["Ga", 0.9991, 0.3335, 0.0558], ["N", 0.0, 0.5, 0.0697], ["N", 0.1667, 0.8333, 0.0697], ["N", 0.0, 0.0, 0.0697], ["N", 0.1667, 0.3333, 0.0697], ["N", 0.3333, 0.6667, 0.0697], ["N", 0.3333, 0.1667, 0.0697], ["N", 0.5, 0.5, 0.0697], ["N", 0.6667, 0.8333, 0.0697], ["N", 0.5, 0.0, 0.0697], ["N", 0.6667, 0.3333, 0.0697], ["N", 0.8333, 0.6667, 0.0697], ["N", 0.8333, 0.1667, 0.0697], ["Ga", 0.0, 0.5, 0.1119], ["Ga", 0.1667, 0.8333, 0.1119], ["Ga", 0.0, 0.0, 0.1119], ["Ga", 0.1667, 0.3333, 0.1119], ["Ga", 0.3333, 0.6667, 0.1119], ["Ga", 0.3333, 0.1667, 0.1119], ["Ga", 0.5, 0.5, 0.1119], ["Ga", 0.6667, 0.8333, 0.1119], ["Ga", 0.5, 0.0, 0.1119], ["Ga", 0.6667, 0.3333, 0.1119], ["Ga", 0.8333, 0.6667, 0.1119], ["Ga", 0.8333, 0.1667, 0.1119], ["N", 0.1667, 0.6667, 0.1257], ["N", 0.3333, 1.0, 0.1257], ["N", 0.1667, 0.1667, 0.1257], ["N", 0.3333, 0.5, 0.1257], ["N", 0.5, 0.8333, 0.1257], ["N", 0.5, 0.3333, 0.1257], ["N", 0.6667, 0.6667, 0.1257], ["N", 0.8333, 1.0, 0.1257], ["N", 0.6667, 0.1667, 0.1257], ["N", 0.8333, 0.5, 0.1257], ["N", 0.0, 0.8333, 0.1257], ["N", 1.0, 0.3333, 0.1257], ["Ga", 0.1667, 0.6667, 0.1678], ["Ga", 0.3333, 1.0, 0.1678], ["Ga", 0.1667, 0.1667, 0.1678], ["Ga", 0.3333, 0.5, 0.1678], ["Ga", 0.5, 0.8333, 0.1678], ["Ga", 0.5, 0.3333, 0.1678], ["Ga", 0.6667, 0.6667, 0.1678], ["Ga", 0.8333, 1.0, 0.1678], ["Ga", 0.6667, 0.1667, 0.1678], ["Ga", 0.8333, 0.5, 0.1678], ["Ga", 0.0, 0.8333, 0.1678], ["Ga", 1.0, 0.3333, 0.1678], ["N", 0.0, 0.5, 0.1816], ["N", 0.1667, 0.8333, 0.1816], ["N", 0.0, 0.0, 0.1816], ["N", 0.1667, 0.3333, 0.1816], ["N", 0.3333, 0.6667, 0.1816], ["N", 0.3333, 0.1667, 0.1816], ["N", 0.5, 0.5, 0.1816], ["N", 0.6667, 0.8333, 0.1816], ["N", 0.5, 0.0, 0.1816], ["N", 0.6667, 0.3333, 0.1816], ["N", 0.8333, 0.6667, 0.1816], ["N", 0.8333, 0.1667, 0.1816], ["Ga", 0.0, 0.5, 0.2238], ["Ga", 0.1667, 0.8333, 0.2238], ["Ga", 0.0, 0.0, 0.2238], ["Ga", 0.1667, 0.3333, 0.2238], ["Ga", 0.3333, 0.6667, 0.2238], ["Ga", 0.3333, 0.1667, 0.2238], ["Ga", 0.5, 0.5, 0.2238], ["Ga", 0.6667, 0.8333, 0.2238], ["Ga", 0.5, 0.0, 0.2238], ["Ga", 0.6667, 0.3333, 0.2238], ["Ga", 0.8333, 0.6667, 0.2238], ["Ga", 0.8333, 0.1667, 0.2238], ["N", 0.1667, 0.6667, 0.2375], ["N", 0.3333, 1.0, 0.2375], ["N", 0.1667, 0.1667, 0.2375], ["N", 0.3333, 0.5, 0.2375], ["N", 0.5, 0.8333, 0.2375], ["N", 0.5, 0.3333, 0.2375], ["N", 0.6667, 0.6667, 0.2375], ["N", 0.8333, 1.0, 0.2375], ["N", 0.6667, 0.1667, 0.2375], ["N", 0.8333, 0.5, 0.2375], ["N", 0.0, 0.8333, 0.2375], ["N", 1.0, 0.3333, 0.2375], ["H", 0.3333, 1.0, 0.2595], ["H", 0.1667, 0.1667, 0.2595], ["H", 0.3333, 0.5, 0.2595], ["H", 0.5, 0.8333, 0.2595], ["H", 0.6667, 0.6667, 0.2595], ["H", 0.6667, 0.1667, 0.2595], ["H", 0.8333, 0.5, 0.2595], ["H", 0.0, 0.8333, 0.2595], ["H", 1.0, 0.3333, 0.2595], ["Ga", 0.0047, 0.3259, 0.9407], ["Ta", 0.8553, 0.4187, 0.8348], ["N", 0.4721, 0.2836, 0.78], ["N", 0.3055, 0.1874, 0.6459], ["Ga", 0.0794, 0.7099, 0.8792], ["Ta", 0.6069, 0.1178, 0.7353], ["O", 0.3003, 0.1464, 0.9586], ["N", 0.6276, 0.1779, 0.6946], ["O", 0.8614, 0.314, 0.9165], ["Ta", 0.6585, 0.3682, 0.6908], ["N", 0.7069, 0.2608, 0.8577], ["Ta", 0.2855, 0.9403, 0.9269], ["O", 0.0736, 0.4812, 0.7358], ["N", 0.6882, 0.2948, 0.9638], ["N", 0.6502, 0.3314, 0.9126], ["O", 0.9826, 0.9872, 0.8172], ["O", 0.6504, 0.7921, 0.7402], ["O", 0.7421, 0.7896, 0.9205], ["Ta", 0.1702, 0.3192, 0.8833], ["O", 0.7021, 0.0301, 0.9037], ["Ga", 0.9786, 0.0566, 0.851], ["O", 0.9123, 0.3425, 0.8071], ["O", 0.1189, 0.8605, 0.8573], ["O", 0.8813, 0.9393, 0.8809], ["O", 0.6877, 0.9818, 0.8484], ["N", 0.3696, 0.5792, 0.7531], ["O", 0.3577, 0.6611, 0.9566], ["O", 0.8296, 0.9688, 0.6966], ["O", 0.9982, 0.0076, 0.6434], ["Ga", 0.2805, 0.6401, 0.919], ["O", 0.4897, 0.4853, 0.6434], ["O", 0.1455, 0.4463, 0.9109], ["O", 0.047, 0.5433, 0.6446], ["N", 0.9951, 0.9767, 0.7465], ["Ga", 0.467, 0.7438, 0.7282], ["O", 0.2558, 0.2726, 0.743], ["N", 0.2341, 0.7727, 0.9063], ["O", 0.3758, 0.1582, 0.8315], ["O", 0.4784, 0.5134, 0.8146], ["Ta", 0.6788, 0.1709, 0.9365], ["O", 0.1939, 0.2488, 0.8066], ["O", 0.547, 0.4175, 0.8644], ["Ga", 0.5194, 0.6174, 0.7779], ["O", 0.687, 0.2276, 0.7746], ["O", 0.8376, 0.1624, 0.9596], ["Ta", 0.5522, 0.2654, 0.8784], ["O", 0.9868, 0.4791, 0.9586], ["O", 0.8537, 0.0492, 0.7803], ["O", 0.4546, 0.9795, 0.8022], ["O", 0.5765, 0.787, 0.7961], ["Ta", 0.154, 0.9521, 0.7351], ["Ga", 0.4198, 0.269, 0.7368], ["Ga", 0.862, 0.2257, 0.773], ["O", 0.4006, 0.7552, 0.8437], ["O", 0.1074, 0.9428, 0.9164], ["Ga", 0.1659, 0.0122, 0.6614], ["O", 0.5205, 0.5352, 0.9596], ["O", 0.8136, 0.6002, 0.9606], ["O", 0.8453, 0.6497, 0.6437], ["O", 0.1841, 0.0482, 0.6995], ["Ta", 0.5575, 0.6968, 0.9398], ["N", 0.745, 0.4914, 0.817], ["O", 0.1307, 0.7748, 0.7472], ["Ga", 0.2293, 0.2408, 0.9407], ["O", 0.018, 0.7773, 0.7025], ["N", 0.1426, 0.8429, 0.6468], ["Ta", 0.8298, 0.4804, 0.9336], ["O", 0.6666, 0.3154, 0.6462], ["O", 0.6706, 0.8454, 0.6432], ["O", 0.3713, 0.0768, 0.7394], ["O", 0.3117, 0.3285, 0.9076], ["O", 0.6278, 0.3276, 0.7335], ["N", 0.8484, 0.5108, 0.6971], ["Ta", 0.8141, 0.9655, 0.737], ["Ga", 0.6834, 0.8592, 0.8841], ["O", 0.1538, 0.3277, 0.9626], ["Ta", 0.6847, 0.422, 0.7755], ["Ga", 0.6644, 0.1489, 0.658], ["Ta", 0.3538, 0.3549, 0.6669], ["O", 0.2098, 0.8555, 0.9618], ["O", 0.9689, 0.2169, 0.8647], ["Ga", 0.3807, 0.0897, 0.7906], ["O", 0.4816, 0.0227, 0.9399], ["N", 0.412, 0.6982, 0.6893], ["Ga", 0.435, 0.6293, 0.8634], ["O", 0.1336, 0.633, 0.6923], ["O", 0.631, 0.8501, 0.9642], ["Ta", 0.2296, 0.564, 0.6708], ["O", 0.1602, 0.1484, 0.8662], ["O", 0.9276, 0.612, 0.9059], ["N", 0.4653, 0.6911, 0.9028], ["O", 0.0536, 0.2767, 0.7656], ["Ta", 0.5362, 0.8892, 0.8207], ["O", 0.2052, 0.3967, 0.6449], ["O", 0.3404, 0.6867, 0.6384], ["Ta", 0.0001, 0.6003, 0.7285], ["Ga", 0.2463, 0.0408, 0.8587], ["Ta", 0.2056, 0.4131, 0.7404], ["Ga", 0.5015, 0.8181, 0.659], ["Ta", 0.0574, 0.0993, 0.7837], ["O", 0.2318, 0.4209, 0.6972], ["Ga", 0.8395, 0.9917, 0.659], ["O", 0.3772, 0.0881, 0.8904], ["O", 0.9497, 0.954, 0.962], ["O", 0.628, 0.7012, 0.8572], ["Ta", 0.9978, 0.677, 0.6668], ["O", 0.0065, 0.5539, 0.8553], ["O", 0.821, 0.1439, 0.6445], ["Ga", 0.6379, 0.5584, 0.8369], ["O", 0.8696, 0.5213, 0.7584], ["O", 0.1942, 0.0235, 0.7783], ["N", 0.4738, 0.3621, 0.6979], ["O", 0.0421, 0.1571, 0.9199], ["Ga", 0.7789, 0.1511, 0.8727], ["O", 0.2822, 0.4574, 0.8585], ["O", 0.6406, 0.558, 0.7666], ["N", 0.7821, 0.126, 0.7356], ["Ga", 0.3775, 0.3175, 0.8103], ["O", 0.516, 0.9841, 0.6435], ["O", 0.4968, 0.9236, 0.7341], ["Ta", 0.9487, 0.9551, 0.9221]]}, "definitions": "The barrier for holes is the channel's valence edge less the insulator's, and that for electrons is the insulator's conduction edge less the channel's. By our own rule, the glass's valence edge passes over one filled level for every 20 anions, which in oxides usually puts it 0.2 to 0.7 eV under the highest, and with nitrogen can put it further. Its conduction edge passes over up to as many empty levels that are spread over fewer than ten atoms.", "run_times": ["r²SCAN and HSE06 on the channel's crystal (4 atoms): 11 s on 16 vCPUs (Intel Xeon).", "melt, quench and vibrations of the glass with PET-MAD, 6 runs (107 atoms): 861 to 2,246 s each on 4 vCPUs (AMD EPYC, Intel Xeon).", "r²SCAN relaxation of the glass in the DFT code, 6 runs (107 atoms): 145 to 1,886 s each on 16 vCPUs (AMD EPYC).", "levels of the glass in the DFT code, once with HSE06 and twice with dielectric-dependent PBE0, 6 runs (107 atoms): 310 to 446 s each on 16 vCPUs (AMD EPYC, Intel Xeon).", "melt and quench of the insulator on the channel with PET-MAD, 10 runs (289 atoms): 1,033 to 3,364 s each on 16 vCPUs (AMD EPYC).", "r²SCAN relaxation of the stack in the DFT code, 10 runs (379 atoms): 379 to 850 s each on 16 vCPUs (AMD EPYC, Intel Xeon)."]}